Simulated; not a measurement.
{"material": "amorphous SiO₂/largely crystalline HfO₂ with an oxide layer of 75% W and 25% Yb", "family": "dipole layers between amorphous silica and largely crystalline hafnia", "design": {"dopant": "W", "codopant": "Yb", "share": 25}, "added_cations_1e14_per_cm2": {"W": 5.44, "Yb": 1.81}, "method": "Learned potentials made this structure. NEP89 quenched the two films, and PET-MAD relaxed them, and then, with every mass set to 25 u, melted the middle of the stack at 5000 K, held it at 3200 K for 4.5 ps, cooled it to 1400 K in 9 ps and then to 100 K, and relaxed it. r²SCAN in VASP at 420 eV (PAW, Γ point, dipole correction) then relaxed it for up to 12 steps, towards 0.12 eV/Å. Atoms tagged 0 stayed where the potentials put them, and those tagged 2 moved as one body. A threshold shift is the vacuum step of a blank, which is the same stack with a layer of HfO₂, less this stack's. The learned potential is poor for open 4f shells, so it melted Lu in place of Yb, and only the DFT relaxation tells the two apart. There Yb is trivalent, with its 4f electrons held in the core, so their levels are left out of the gap. Our DFT code has no PAW file of Eu, Gd or Yb with 4f in the core, so VASP calculated these cells. The undoped ones are our DFT code's.", "check_against_measurements": "This method missed its check: for six elements, differences between mean shifts were 0.32 V off, where 0.25 was allowed and predicting no change gives 0.44. That supports a large change's direction, and not its size. The other quantities are unchecked. No measured shift was compared for W. No measured shift was compared for Yb.", "limits": "There is no silicon channel, gate metal or fixed charge, and the layer was put at the interface by hand. The potentials have no explicit long-range electrostatics. PET-MAD's energies favour large dipoles more than r²SCAN's do, so it probably exaggerates differences between layers. The slab's free faces can set its gap. The melt's height is fixed by an assumed volume for each oxide, which the added thickness mostly repeats.", "note": "This is one small glass. Its step scatters from glass to glass by 0.6 to 1.2 V, depending on the layer, so only the mean of many is a prediction. A state's shares are of its weight inside VASP's PAW spheres, and another division would give other shares.", "zero_of_the_shifts": "The blank only adds HfO₂ to HfO₂, which should shift nothing, yet its vacuum step lies 0.26 ± 0.05 V from that of the stack with no layer, for an unknown cause. So the zero of these shifts is unsure by about that much, and those from the blank were mostly more negative than the measured ones. This layer's mean shift is negative from the blank and positive from the stack with no layer, so the calculation doesn't show which way it moves a threshold.", "threshold_shift_of_all_cells_V": {"mean": -0.183, "standard_error": 0.09, "cells": 126, "mean_from_the_stack_with_no_layer": 0.083}, "r2SCAN": {"vacuum_step_hafnia_less_silica_eV": -1.93, "slab_gap_eV": 3.222, "highest_filled_state_shares": {"Si": 0.0, "O": 0.96, "Hf": 0.02, "Yb": 0.0, "W": 0.02}, "lowest_empty_state_shares": {"Si": 0.01, "O": 0.2, "Hf": 0.1, "Yb": 0.01, "W": 0.68}, "threshold_shift_V": -0.045, "largest_force_left_eV_per_angstrom": 0.199, "dopants": {"W": {"effective_coordination_number": 4.61, "oxygen_bond_angstrom": 1.841, "share_of_its_oxygens_on_Si": 0.29, "share_of_its_oxygens_on_Hf": 0.54}, "Yb": {"effective_coordination_number": 4.32, "oxygen_bond_angstrom": 2.125, "share_of_its_oxygens_on_Si": 0.56, "share_of_its_oxygens_on_Hf": 0.11}}, "Si_O_Si_bridges": 40, "oxygens_on_one_Si": 16, "O_O_bonds": 0}, "structure_from_the_learned_potentials": {"cell_angstrom": [10.5, 10.5, 30.0], "elements": "Si Si O O O Si O Si Si O O Si O O Si O O O O O O Si O O Si Si Si Si O O O Si O O O O Si O Si O O O O O Si O O O Si O O Si O Si O O Si O O O Si O Si O O O O O Si O Si O O O O Hf O Hf O Hf O O Hf O Hf Hf O O Hf O O O Hf O Hf O Hf O O O Hf O Hf O Hf Hf O Hf O O O O O O O O O O O O Hf O O O O Hf Hf O O Hf O O O Hf Hf Hf O Hf O O Hf O O O Yb W O O O O W O O O W O O W O O O O Yb O O O W O O O O W O", "tags": "01101100010001111011011010111101100111011111110010010011101000001100010021211111222212222112121221111122111221211121212122121212122221222111221111111111111111111111111111111", "positions_angstrom": [[5.265, 9.789, 6.077], [7.565, 5.748, 9.154], [8.578, 5.267, 15.302], [4.364, 3.748, 6.482], [8.62, 5.157, 10.252], [8.407, 3.732, 15.79], [2.082, 4.79, 7.132], [4.171, 7.804, 8.09], [0.012, 1.104, 6.804], [5.095, 7.942, 11.897], [4.382, 6.175, 7.81], [0.307, 8.926, 5.812], [2.952, 1.602, 7.287], [1.168, 1.164, 11.493], [8.891, 9.0, 10.955], [3.741, 4.65, 12.75], [10.173, 6.195, 13.382], [5.263, 8.869, 7.454], [0.379, 3.764, 11.124], [6.604, 6.726, 10.05], [6.665, 4.502, 8.602], [3.696, 8.361, 11.224], [1.809, 2.933, 9.005], [0.81, 10.486, 5.915], [8.662, 9.571, 14.932], [8.231, 9.89, 6.049], [9.568, 6.476, 14.926], [6.538, 7.186, 11.629], [1.254, 8.11, 13.903], [8.859, 7.944, 14.866], [0.596, 0.721, 8.302], [8.012, 1.387, 11.276], [9.239, 2.094, 11.989], [3.448, 6.298, 5.441], [4.139, 8.991, 5.151], [10.286, 8.801, 11.825], [2.732, 0.786, 11.301], [7.34, 2.3, 10.126], [2.056, 1.378, 8.62], [7.732, 8.287, 11.796], [9.284, 8.228, 9.616], [0.209, 6.373, 16.045], [6.555, 6.104, 12.787], [1.519, 8.581, 16.742], [10.222, 4.895, 10.2], [3.595, 1.992, 11.897], [1.498, 8.148, 5.021], [10.365, 4.466, 8.608], [0.313, 2.458, 12.072], [6.758, 9.815, 5.39], [2.825, 8.132, 7.232], [6.144, 3.226, 9.514], [8.307, 6.558, 7.902], [2.994, 7.885, 5.624], [3.886, 8.168, 9.631], [2.927, 0.6, 9.695], [4.453, 3.349, 12.167], [8.932, 0.849, 6.441], [8.531, 0.01, 10.605], [9.318, 9.075, 5.123], [3.603, 5.219, 6.702], [0.397, 2.699, 6.693], [4.455, 2.186, 7.088], [5.073, 0.924, 6.251], [5.237, 3.693, 10.767], [0.389, 6.255, 10.818], [5.297, 2.321, 8.487], [10.45, 8.149, 7.23], [1.056, 3.74, 7.802], [2.509, 7.357, 11.74], [9.045, 8.014, 8.06], [8.076, 9.159, 7.482], [2.102, 5.616, 24.919], [5.228, 5.969, 16.138], [9.098, 5.616, 24.916], [7.311, 7.108, 21.041], [7.748, 3.628, 17.281], [3.915, 5.307, 20.884], [0.452, 5.496, 19.368], [7.018, 0.26, 20.542], [9.091, 2.807, 24.975], [2.096, 0.366, 24.925], [0.349, 1.658, 24.553], [0.352, 0.404, 22.97], [5.864, 10.387, 16.51], [9.104, 9.495, 23.456], [9.102, 0.367, 24.927], [0.348, 3.13, 23.167], [3.85, 6.906, 24.551], [6.984, 0.994, 12.483], [1.192, 1.462, 20.63], [5.599, 8.056, 24.978], [7.361, 3.789, 20.661], [5.595, 0.366, 24.912], [0.677, 7.01, 17.836], [7.357, 0.399, 22.969], [2.1, 4.244, 23.448], [7.118, 1.448, 16.071], [10.163, 2.725, 18.663], [7.828, 2.093, 19.798], [3.483, 1.027, 20.79], [7.448, 5.547, 19.882], [9.095, 4.241, 23.45], [7.336, 5.652, 22.969], [0.464, 3.336, 20.261], [3.974, 8.472, 20.438], [7.087, 9.977, 14.668], [5.592, 4.246, 23.452], [2.102, 2.808, 24.976], [9.284, 3.945, 21.317], [2.1, 8.058, 24.977], [5.23, 6.881, 21.016], [2.282, 9.643, 21.344], [5.534, 4.17, 21.415], [7.354, 8.376, 23.166], [8.98, 10.014, 21.384], [5.595, 5.614, 24.93], [7.459, 8.681, 19.734], [3.838, 0.397, 22.964], [8.988, 10.056, 16.526], [5.6, 9.488, 23.448], [5.592, 2.806, 24.976], [6.858, 8.614, 17.014], [3.851, 8.373, 23.159], [5.606, 9.406, 21.356], [3.844, 1.657, 24.545], [0.254, 10.134, 20.528], [3.847, 3.12, 23.151], [2.058, 4.393, 21.3], [7.349, 6.906, 24.553], [0.352, 8.376, 23.156], [0.354, 5.654, 22.964], [7.342, 3.126, 23.157], [0.565, 6.611, 20.986], [0.352, 6.91, 24.547], [2.101, 9.494, 23.45], [3.854, 5.65, 22.968], [8.56, 1.832, 17.796], [9.688, 10.467, 14.125], [9.524, 10.388, 18.874], [7.345, 1.66, 24.547], [9.105, 8.056, 24.979], [5.503, 2.945, 13.358], [9.195, 7.548, 17.936], [4.845, 5.945, 13.937], [4.266, 6.012, 17.628], [5.44, 1.464, 20.842], [2.507, 6.168, 17.462], [3.804, 10.21, 19.434], [3.612, 3.958, 16.807], [2.664, 8.882, 15.359], [5.03, 0.918, 14.802], [1.917, 1.646, 16.788], [2.651, 6.937, 20.771], [8.267, 9.051, 18.051], [7.623, 3.145, 14.471], [4.65, 4.901, 19.003], [3.299, 2.408, 17.575], [4.09, 9.387, 16.341], [9.226, 7.124, 21.422], [9.607, 2.615, 16.035], [4.505, 7.556, 18.531], [0.537, 1.333, 15.025], [3.601, 7.587, 14.491], [2.235, 10.411, 14.596], [7.015, 0.247, 18.361], [0.747, 7.358, 12.376], [0.622, 8.238, 19.688], [3.048, 2.617, 19.375], [0.789, 2.706, 13.559], [3.242, 9.818, 11.782], [6.559, 1.616, 14.2], [4.735, 1.412, 17.412]]}, "structure_after_r2SCAN": {"cell_angstrom": [10.5, 10.5, 30.0], "elements": "Si Si O O O Si O Si Si O O Si O O Si O O O O O O Si O O Si Si Si Si O O O Si O O O O Si O Si O O O O O Si O O O Si O O Si O Si O O Si O O O Si O Si O O O O O Si O Si O O O O Hf O Hf O Hf O O Hf O Hf Hf O O Hf O O O Hf O Hf O Hf O O O Hf O Hf O Hf Hf O Hf O O O O O O O O O O O O Hf O O O O Hf Hf O O Hf O O O Hf Hf Hf O Hf O O Hf O O O Yb W O O O O W O O O W O O W O O O O Yb O O O W O O O O W O", "tags": "01101100010001111011011010111101100111011111110010010011101000001100010021211111222212222112121221111122111221211121212122121212122221222111221111111111111111111111111111111", "positions_angstrom": [[5.265, 9.789, 6.077], [7.571, 5.746, 9.143], [8.709, 5.162, 15.357], [4.364, 3.748, 6.482], [8.62, 5.156, 10.249], [8.51, 3.618, 15.81], [2.082, 4.79, 7.132], [4.171, 7.804, 8.09], [0.012, 1.104, 6.804], [5.12, 7.883, 11.912], [4.382, 6.175, 7.81], [0.307, 8.926, 5.812], [2.952, 1.602, 7.287], [1.206, 1.169, 11.517], [8.949, 8.995, 10.946], [3.831, 4.588, 12.785], [10.243, 6.091, 13.355], [5.263, 8.869, 7.454], [0.39, 3.761, 11.112], [6.622, 6.748, 10.025], [6.665, 4.502, 8.602], [3.725, 8.328, 11.228], [1.813, 2.933, 9.003], [0.81, 10.486, 5.915], [8.782, 9.474, 14.895], [8.231, 9.89, 6.049], [9.686, 6.364, 14.909], [6.594, 7.193, 11.603], [1.299, 8.038, 13.925], [8.999, 7.846, 14.854], [0.596, 0.721, 8.302], [8.07, 1.371, 11.235], [9.264, 2.096, 11.985], [3.448, 6.298, 5.441], [4.139, 8.991, 5.151], [10.325, 8.762, 11.838], [2.764, 0.762, 11.305], [7.385, 2.272, 10.081], [2.056, 1.378, 8.62], [7.748, 8.331, 11.771], [9.308, 8.204, 9.613], [0.38, 6.25, 15.981], [6.672, 6.086, 12.736], [1.617, 8.494, 16.753], [10.219, 4.888, 10.194], [3.657, 1.939, 11.921], [1.498, 8.148, 5.021], [10.365, 4.466, 8.608], [0.335, 2.465, 12.069], [6.758, 9.815, 5.39], [2.825, 8.132, 7.232], [6.175, 3.206, 9.502], [8.307, 6.558, 7.902], [2.994, 7.885, 5.624], [3.91, 8.164, 9.635], [2.932, 0.604, 9.697], [4.526, 3.287, 12.182], [8.932, 0.849, 6.441], [8.642, 0.012, 10.572], [9.318, 9.075, 5.123], [3.603, 5.219, 6.702], [0.397, 2.699, 6.693], [4.455, 2.186, 7.088], [5.073, 0.924, 6.251], [5.29, 3.644, 10.782], [0.402, 6.249, 10.799], [5.297, 2.321, 8.487], [10.45, 8.149, 7.23], [1.056, 3.74, 7.802], [2.557, 7.298, 11.73], [9.045, 8.014, 8.06], [8.076, 9.159, 7.482], [2.3, 5.43, 24.806], [5.441, 5.942, 16.043], [9.296, 5.43, 24.803], [7.515, 6.912, 20.966], [7.862, 3.46, 17.309], [4.115, 5.15, 20.784], [0.663, 5.32, 19.296], [7.204, 0.087, 20.486], [9.289, 2.621, 24.862], [2.294, 0.18, 24.812], [0.547, 1.472, 24.44], [0.551, 0.218, 22.857], [5.998, 10.227, 16.465], [9.302, 9.309, 23.343], [9.3, 0.181, 24.814], [0.546, 2.944, 23.054], [4.048, 6.72, 24.439], [7.044, 0.921, 12.431], [1.388, 1.306, 20.524], [5.797, 7.87, 24.866], [7.539, 3.609, 20.536], [5.793, 0.179, 24.799], [0.855, 6.856, 17.762], [7.555, 0.213, 22.856], [2.298, 4.057, 23.335], [7.225, 1.311, 16.05], [10.292, 2.53, 18.635], [8.004, 1.878, 19.754], [3.685, 0.874, 20.698], [7.661, 5.377, 19.804], [9.293, 4.055, 23.337], [7.534, 5.466, 22.857], [0.648, 3.184, 20.17], [4.164, 8.304, 20.366], [7.198, 9.839, 14.642], [5.791, 4.06, 23.339], [2.3, 2.622, 24.863], [9.456, 3.749, 21.219], [2.298, 7.872, 24.865], [5.425, 6.727, 20.939], [2.468, 9.482, 21.248], [5.736, 4.019, 21.314], [7.552, 8.19, 23.054], [9.197, 9.828, 21.304], [5.793, 5.428, 24.817], [7.638, 8.505, 19.696], [4.036, 0.211, 22.851], [9.11, 9.954, 16.495], [5.798, 9.301, 23.336], [5.79, 2.62, 24.863], [7.001, 8.453, 16.962], [4.049, 8.186, 23.046], [5.779, 9.258, 21.275], [4.043, 1.47, 24.433], [0.453, 9.985, 20.437], [4.045, 2.934, 23.038], [2.268, 4.211, 21.217], [7.547, 6.719, 24.441], [0.551, 8.19, 23.044], [0.552, 5.467, 22.852], [7.54, 2.94, 23.044], [0.761, 6.45, 20.898], [0.55, 6.724, 24.435], [2.299, 9.308, 23.337], [4.052, 5.463, 22.855], [8.693, 1.655, 17.74], [9.785, 10.412, 14.101], [9.687, 10.22, 18.824], [7.543, 1.474, 24.435], [9.303, 7.87, 24.866], [5.597, 2.878, 13.362], [9.368, 7.381, 17.88], [4.962, 5.93, 13.867], [4.469, 5.907, 17.537], [5.63, 1.301, 20.776], [2.694, 6.074, 17.391], [4.01, 10.05, 19.37], [3.881, 3.894, 16.704], [2.745, 8.8, 15.339], [5.136, 0.793, 14.786], [2.091, 1.624, 16.712], [2.846, 6.771, 20.699], [8.426, 8.886, 17.998], [7.739, 3.05, 14.473], [4.865, 4.79, 18.922], [3.515, 2.339, 17.485], [4.21, 9.288, 16.299], [9.421, 6.944, 21.359], [9.711, 2.492, 16.031], [4.705, 7.441, 18.48], [0.657, 1.281, 14.975], [3.66, 7.497, 14.462], [2.326, 10.343, 14.572], [7.16, 0.069, 18.313], [0.792, 7.304, 12.37], [0.804, 8.064, 19.629], [3.251, 2.505, 19.297], [0.816, 2.723, 13.557], [3.261, 9.784, 11.774], [6.65, 1.528, 14.171], [4.918, 1.278, 17.373]]}, "run_times": ["melt and quench of 2 cells with the learned potential PET-MAD, 64 runs (173 atoms): 2,274 to 6,916 s each on 4 vCPUs (AMD EPYC, Intel Xeon).", "r²SCAN relaxation in VASP, 128 runs (173 atoms): 1,358 to 14,206 s each on 16 vCPUs (AMD EPYC, Intel Xeon).", "HSE06 single point in VASP, 4 runs (173 atoms): 2,264 to 3,886 s each on 16 vCPUs (AMD EPYC, Intel Xeon)."]}